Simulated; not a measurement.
{"formula": "K2GeSe2S", "space_group": "C2/m", "property": "band gap", "method": {"name": "HSE06, without phonons or spin–orbit coupling, but for the values that name the coupling", "program": "dft", "known_error": "In our tests on 150 semiconductors to which it gave 1 to 4 eV, HSE06 missed the measured gap by 0.3 eV on average, and was up to about 1 eV too narrow in ionic ones."}, "notes": ["Coordinates of k are in the reciprocal axes of the conventional cell."], "structure": {"cell": {"a": 13.55, "b": 6.782, "c": 9.64, "beta": 125.93}, "sites": [["K", "4i", 0.0849, 0, 0.3633], ["K", "4i", 0.3079, 0, 0.1815], ["Ge", "4i", 0.3802, 0, 0.815], ["Se", "4i", 0.1943, 0, 0.7715], ["Se", "4i", 0.3872, 0, 0.5828], ["S", "4g", 0, 0.2514, 0]], "relaxed_in": "r²SCAN+rVV10", "starting_structure": "a calculated one from the Open Quantum Materials Database"}, "values": {"band_gap_eV": 2.77, "gap_type": "indirect", "valence_top_at": "zone-boundary point k = (0, 0, 0.5)", "conduction_bottom_at": "zone-boundary point k = (1, 0, −0.5)", "least_direct_gap_eV": 2.83, "least_direct_gap_at": "zone-boundary point k = (1, 0, −0.5)", "band_gap_with_spin_orbit_eV": 2.73}, "ground_state": {"method": "r²SCAN+rVV10", "program": "dft", "energy_above_hull_meV_per_atom": 1, "band_gap_eV": 2.11, "magnetic_order": "none"}, "notes_on_the_results": {"notes": ["The gap with spin–orbit coupling is HSE06's, less the 0.04 eV that the coupling takes from the gap in r²SCAN on this structure."]}, "run_times": {"this_property": ["HSE06 single point with band energies (12 atoms, 30 k-points, bands at 5 k-points): 20 s on 16 vCPUs (Intel Xeon).", "r²SCAN single point, 2 runs (12 atoms): 12 s (30 k-points) and 24 s (108 k-points) on 4 vCPUs (Intel Xeon).", "r²SCAN single point with band energies (12 atoms, 30 k-points, bands at 62 k-points): 12 s on 16 vCPUs (Intel Xeon).", "r²SCAN single point with band energies (12 atoms, 30 k-points, bands at 26 k-points): 22 s on 4 vCPUs (Intel Xeon).", "r²SCAN+SOC single point with band energies (12 atoms, 30 k-points, with a search for the band edges over many further k-points): 37 s on 16 vCPUs (Intel Xeon).", "Together these used 22 vCPU-minutes.", "Of these, the runs added for a study of the band edges with spin–orbit coupling (methods run: r²SCAN, r²SCAN+SOC) used 17 vCPU-minutes.", "A calculation may also rest on runs that weren't added for it."]}}